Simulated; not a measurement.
{"material": "amorphous Al₆₃Si₂₂B₁₅ oxide", "family": "silicate glasses and oxynitrides", "design": {"base": "Al", "second": "Si", "second_percent": 22, "third": "B", "third_percent": 15, "fourth": null, "fourth_percent": 0, "nitrogen": 0}, "nominal_atomic_percent": {"Al": 24.14, "B": 5.75, "O": 61.69, "Si": 8.43}, "method": "The learned potential PET-MAD-S 1.6 cooled 6 melts of about 100 atoms (starting temperature 3900 to 4500 K) at 110 to 120 K/ps, with its pressure corrected to DFT's, to 45% of their starting temperature, and then to 300 K in a few ps. r²SCAN+rVV10 then relaxed each glass's atoms and volume at 0 K. Springs kept the hot anions from pairing. So fast a quench leaves more disorder than a real glass has, and the composition may really crystallise or unmix. VASP then calculated the cells in r²SCAN+rVV10 at one k-point, without spin. A cell counts as relaxed if no force is over 0.15 eV/Å. A learned potential proposes how the ions follow a strain or a field, and directions in which it slides are pinned. That can leave one cell's modulus a fifth too high. The moduli are Voigt's averages, an upper bound. Neighbours are counted within 1.32 times the cation's usual distance to its three nearest anions, and their means are over the cations. The mean bond length averages each kind of bond's median. The formation energy is from the elements' crystals and molecules, whose runs had their own cutoff and k-meshes, with no correction. The electrons' responses are plain r²SCAN's. The spectrum is of independent electrons on a finer mesh, with the empty bands raised by HSE06's shift. Tauc's line is fitted where α is 30,000 to 200,000 per cm, and no gap is given where it ends well below the cells' lowest transitions. The index is at 633 nm, from ε∞ in a finite field, with that spectrum's dispersion.", "check_against_measurements": {"summary": "Against measurements on dense films and bulk glasses of oxides and oxynitrides, this method's mean error, and its root-mean-square error in a change, were: density 1% low and 5% (45 cases); Young's modulus 18% low and 21% (29 cases); index 1% high and 3% (34 cases); dielectric constant κ 3% low and 37% (76 cases); Tauc gap 13% low and 23% (31 cases, and 1 with no value). Over amorphous materials of all sorts, they were 1% high and 2% for 50 bond lengths, and 1% high and 13% for 53 coordination numbers. No formation energy or thermal conductivity was compared.", "properties": {"density": {"bar": "met", "least_change_taken_as_resolved": "12%"}, "Young's modulus": {"bar": "missed, with an error in a change of 21% (23% among films), against a bar of 11% and 64% for predicting no change", "least_change_taken_as_resolved": "26%"}, "refractive index": {"bar": "missed, with an error in a change of 4.1% among films, against a bar of 3.5% and 19% for predicting no change", "least_change_taken_as_resolved": "7%"}, "dielectric constant κ": {"bar": "missed, with an error in a change of 37% (45% among films), against a bar of 15% and 90% for predicting no change", "least_change_taken_as_resolved": "45%"}, "Tauc gap": {"bar": "missed, with an error in a change of 23%, against a bar of 9% and 39% for predicting no change", "least_change_taken_as_resolved": "26%"}, "mean bond length": {"bar": "missed, with an error in a change of 2.7% among films, against a bar of 2% and 22% for predicting no change", "least_change_taken_as_resolved": "4%"}, "mean coordination number": {"bar": "missed, with an error in a change of 13% (15% among films), against a bar of 10% and 69% for predicting no change", "least_change_taken_as_resolved": "17%"}}}, "density_g_per_cm3": {"mean": 2.73, "standard_error": 0.023, "cells": 6}, "youngs_modulus_gpa": {"mean": 104.764, "standard_error": 3.458, "cells": 6}, "refractive_index": {"mean": 1.595, "standard_error": 0.004, "cells": 4}, "static_dielectric_constant": {"mean": 6.401, "standard_error": 0.073, "cells": 4}, "tauc_gap_ev": {"mean": 6.135, "standard_error": 0.066, "cells": 4}, "mean_coordination": {"mean": 4.143, "standard_error": 0.037, "cells": 6}, "mean_bond_length_angstrom": {"mean": 1.717, "standard_error": 0.003, "cells": 6}, "formation_energy_ev_per_atom": {"mean": -3.023, "standard_error": 0.003, "cells": 6}, "reuss_lower_bound_on_youngs_modulus_gpa": 97.496, "neighbours": {"Al": {"O": {"number": 4.455, "median_distance_angstrom": 1.802}}, "B": {"O": {"number": 3.057, "median_distance_angstrom": 1.375}}, "O": {"Al": {"number": 1.746, "median_distance_angstrom": 1.802}, "B": {"number": 0.289, "median_distance_angstrom": 1.375}, "Si": {"number": 0.541, "median_distance_angstrom": 1.624}}, "Si": {"O": {"number": 4.0, "median_distance_angstrom": 1.624}}}, "spectrum": {"note": "Near and below the gap it includes the defect states that so fast a quench leaves.", "photon_energy_ev": [5.1, 5.6, 6.1, 6.6, 7.1, 7.6, 8.1, 8.6, 9.1], "epsilon_2": [0.0, 0.0, 0.014, 0.061, 0.162, 0.294, 0.457, 0.704, 0.935]}, "notes_on_the_results": {"remarks": ["HSE06's highest filled and lowest empty levels at Γ, which may be a defect's, lie 5.84, 5.78, 5.85, 5.75 eV apart in the cells. It puts the six levels on each side of the gap 1.16 eV further apart, on average, than r²SCAN does.", "Tauc's line is fitted to the cells' mean r²SCAN spectrum of independent electrons, raised by that much, where α is 30,000 to 200,000 cm⁻¹. α first reaches 10,000 cm⁻¹ at 6.60 eV and 100,000 cm⁻¹ at 8.10 eV.", "The cells' own indices are 1.590, 1.592, 1.608, 1.591, and those cells' mean density is 2.733 g/cm³."]}, "run_times": ["melt and quench on the learned potential PET-MAD-S 1.6 (with VASP's single points, to correct its pressure), 6 runs (99 to 102 atoms): 4,167 to 7,602 s each on 4 vCPUs (AMD EPYC, Intel Xeon).", "r²SCAN+rVV10 relaxation in VASP, 6 runs (99 to 102 atoms): 200 to 423 s each on 16 vCPUs (AMD EPYC, Intel Xeon).", "r²SCAN response to a field in VASP, 4 runs (99 to 102 atoms): 650 to 1,181 s each on 16 vCPUs (AMD EPYC, Intel Xeon).", "r²SCAN+rVV10 force constants in VASP, 4 runs (99 to 102 atoms): 459 to 1,015 s each on 16 vCPUs (AMD EPYC, Intel Xeon).", "r²SCAN+rVV10 elastic constants in VASP, 6 runs (99 to 102 atoms): 536 to 787 s each on 16 vCPUs (AMD EPYC, Intel Xeon).", "HSE06 levels in VASP, 4 runs (99 to 102 atoms): 108 to 143 s each on 16 vCPUs (AMD EPYC).", "r²SCAN optical spectrum in VASP, 4 runs (99 to 102 atoms): 368 to 649 s each on 16 vCPUs (AMD EPYC, Intel Xeon).", "r²SCAN response to a field in VASP (again, by damped steps, as the Born charges had missed their sum rule) (102 atoms): 1,574 s on 16 vCPUs (AMD EPYC)."]}